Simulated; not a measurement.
{"formula": "ZrVO4F", "space_group": "C2/m", "property": "elastic stiffness", "method": {"name": "r²SCAN, from the stresses under strains of about 1% with the atoms relaxed, at 0 K", "program": "dft", "known_error": "In our tests of r²SCAN on semiconductors and insulators without moments, the bulk modulus was typically 6% from the measured one (167 crystals), and the shear modulus 4%, mostly too high (57)."}, "notes": ["The constants are the independent ones, in Voigt's notation, with x along a and y in the plane of a and b.", "The first three moduli are a polycrystal's, as Hill's means of Reuss's and Voigt's bounds, and they give the sound speeds and the Debye temperature. The hydrostatic bulk modulus is a single crystal's, in the limit of zero pressure. The minimum conductivity is Cahill's estimate of what vibrations alone would carry in the same solid fully disordered, at high temperature, and isn't the crystal's.", "An elastically stable crystal can still have unstable vibrations.", "The remaining notes are on the crystal's structure and ground state.", "In our tests on thirteen oxides of pentavalent V, the gap in r²SCAN was from 13% narrower than the measured one to 30% wider, and more often wider."], "caution": "Some of these results are doubtful; see the notes after them.", "values": {"bulk_modulus_GPa": 130, "shear_modulus_GPa": 43.9, "young_modulus_GPa": 118, "poisson_ratio": 0.35, "elastically_stable": true, "elastic_constants_GPa": {"C11": 216, "C12": 67.8, "C13": 117, "C22": 252, "C23": 63.2, "C33": 224, "C44": 21.7, "C55": 62.0, "C66": 26.3, "C15": 30.0, "C25": 0.0, "C35": 18.1, "C46": 6.1}, "density_g_per_cm3": 3.97, "hydrostatic_bulk_modulus_GPa": 128, "bulk_modulus_bounds_GPa": [128, 132], "shear_modulus_bounds_GPa": [36.2, 51.5], "universal_anisotropy_index": 2.1, "bulk_over_shear_modulus": 2.96, "young_moduli_along_x_y_z_GPa": [142, 224, 157], "linear_compressibilities_along_x_y_z_per_TPa": [2.77, 2.61, 2.45], "longitudinal_sound_speed_km_per_s": 6.89, "transverse_sound_speed_km_per_s": 3.33, "mean_sound_speed_km_per_s": 3.74, "debye_temperature_K": 468, "minimum_lattice_thermal_conductivity_W_per_m_K": 1.3}, "structure": {"cell": {"a": 9.01, "b": 6.784, "c": 6.507, "beta": 108.56}, "sites": [["Zr", "4i", 0.2148, 0, 0.1036], ["V", "4i", 0.3476, 0, 0.71], ["O", "4i", 0.252, 0, 0.4448], ["O", "4i", 0.4578, 0, 0.2356], ["O", "8j", 0.2061, 0.3087, 0.1509], ["F", "4i", 0.0165, 0, 0.8296]], "relaxed_in": "r²SCAN", "starting_structure": "a calculated one from the Alexandria database"}, "ground_state": {"method": "r²SCAN", "program": "dft", "energy_above_hull_meV_per_atom": 0, "magnetic_order": "none"}, "notes_on_the_results": {"notes": ["The crystal is so anisotropic that its polycrystal's shear modulus, and what follows from that, is only a rough guide."]}, "run_times": {"this_property": ["r²SCAN relaxation in a fixed cell for the elastic constants, 9 runs (14 atoms, 100 k-points): from 5 s (3 steps) to 20 s (5 steps) on 16 vCPUs (AMD EPYC), summing to 2.4 min."]}}